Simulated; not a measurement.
{"formula": "Y2Ni2Sn", "space_group": "P4/mbm", "property": "Bader charges", "method": {"name": "r²SCAN, with Bader's analysis of the density", "program": "our DFT code", "known_error": "In our tests on over 100 crystals, our DFT code's and VASP's mean charges of an element differed by 0.01 e in the median, and by about 0.3 e at most, in perchlorates, where our DFT code's match a calculation with all the electrons."}, "notes": ["A Bader charge is not an oxidation state: in a salt it's usually smaller, and in an alloy it also counts how the atoms share the space.", "Our own script averages the atoms' charges, and gives any maximum of the density on a bond between two like atoms of a non-metal or metalloid to those atoms.", "Electrons between the atoms, as in an electride, count as an atom's unless the density has a maximum there.", "The values leave out spin–orbit coupling."], "caution": "The crystal's structure or ground state is in some doubt; see the notes after the results.", "structure": {"cell": {"a": 7.329, "c": 3.681}, "sites": [["Y", "4g", 0.1762, 0.6762, 0], ["Ni", "4h", 0.3818, 0.8818, 0.5], ["Sn", "2b", 0, 0, 0.5]], "relaxed_in": "r²SCAN", "starting_structure": "a calculated one from the Open Quantum Materials Database"}, "values": {"mean_charges_e": {"Y": 1.58, "Ni": -1.11, "Sn": -0.93}, "mean_basin_volumes_Å3": {"Y": 15.4, "Ni": 19.6, "Sn": 29.0}}, "ground_state": {"method": "r²SCAN", "program": "our DFT code", "energy_above_hull_meV_per_atom": 37, "magnetic_order": "none"}, "notes_on_the_results": {"notes": ["The remaining notes are on the crystal's structure and ground state.", "Another structure of this formula, one from the Materials Project in space group Immm, lies 18 meV per atom below the crystal."]}, "run_times": {"this_property": ["Our DFT code, r²SCAN single point with Bader charges (10 atoms, 448 k-points): 21 s on 4 vCPUs (AMD EPYC)."]}}